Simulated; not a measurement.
{"formula": "Au2In2Se3S", "space_group": "C2", "property": "band gap under pressure", "method": {"name": "r²SCAN+rVV10, from cells of slightly less and more volume with the shape and atoms relaxed, at 0 K", "program": "dft", "known_error": "In our tests of r²SCAN on nine mostly stiff crystals without moments, the gap's dE/d ln V was on average 1.0 eV from the measured one and its dE/dP 7 meV per GPa, though a soft crystal's error per GPa can be many times that."}, "notes": ["The slopes leave out spin–orbit coupling, which can change them.", "The remaining notes are on the crystal's structure and ground state.", "The gap in r²SCAN+rVV10 is typically 20 to 30% too narrow, by our tests.", "With spin–orbit coupling a gap in r²SCAN+rVV10 is usually too narrow, so it needn't be nearer the real one than the gap without."], "caution": "The crystal's structure or ground state is in some doubt; see the notes after the results.", "values": {"gap_slope_with_pressure_meV_per_GPa": -66.3, "gap_slope_with_log_volume_eV": 2.0, "least_direct_gap_slope_with_log_volume_eV": 1.32, "hydrostatic_bulk_modulus_GPa": 30.1}, "structure": {"cell": {"a": 12.524, "b": 6.088, "c": 6.197, "beta": 118.8}, "sites": [["Au", "4c", 0.1295, 0, 0.6977], ["In", "4c", 0.1294, 0.489, 0.3454], ["Se", "2a", 0, 0.2223, 0], ["Se", "4c", 0.269, 0.3067, 0.778], ["S", "2b", 0, 0.7012, 0.5]], "relaxed_in": "r²SCAN+rVV10", "starting_structure": "a calculated one from the Open Quantum Materials Database"}, "ground_state": {"method": "r²SCAN+rVV10", "program": "dft", "energy_above_hull_meV_per_atom": 67, "band_gap_eV": 1.55, "band_gap_with_spin_orbit_eV": 1.42, "magnetic_order": "none"}, "notes_on_the_results": {"notes": ["With 2% less and more volume (steps of 0.02 in ln V), and the shape and atoms relaxed, the pressure changes by +0.65 and −0.56 GPa, which is a bulk modulus of 30.1 GPa. Each 1% of volume changes a by 0.57%, b by 0.11% and c by 0.42%, and the angles too.", "The r²SCAN+rVV10 gap changes by −42 meV when squeezed and by +38 meV when stretched, so dE/d ln V is 2.00 eV and dE/dP is −66.3 meV per GPa.", "The least direct gap changes by −30 meV when squeezed and by +23 meV when stretched, so its dE/d ln V is 1.32 eV and its dE/dP is −43.8 meV per GPa.", "The remaining notes are on the crystal's structure and ground state.", "The crystal's relaxation moved far from the starting structure."]}, "run_times": {"this_property": ["r²SCAN+rVV10 relaxation in a fixed cell, 7 runs (8 atoms, 200 k-points): from 15 s (2 steps) to 34 s (5 steps) on 16 vCPUs (AMD EPYC), summing to 2.8 min.", "r²SCAN+rVV10 single point with band energies, 3 runs (8 atoms, 48 k-points, bands at 50 k-points): 18 to 19 s each on 4 vCPUs (AMD EPYC), summing to 56 s.", "Together these used 48 vCPU-minutes."]}}